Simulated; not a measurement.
{"property": "core-level binding energies and their shifts (XPS)", "surface": "bare Ru(0001)", "species": "What this step leaves on the surface.", "step": "Dissociative adsorption, on bare Ru(0001): Ru(EtCp)₂ dissociates at its bond to EtCp", "equation": "Ru(EtCp)₂ → Ru(EtCp)* + EtCp*", "notation": "A star marks what is bound to the surface. EtCp is ethylcyclopentadienyl.", "molecules": ["Ru(EtCp)₂, bis(ethylcyclopentadienyl)ruthenium"], "structure_from": "r²SCAN+rVV10 in our DFT code relaxed it, after a search with a learned potential. In that functional the step's energy is -3.94 eV, where a negative one is downhill. That doesn't show that the step occurs, and the product may have lower forms.", "series": ["Core levels after a step on several surfaces: Ru(EtCp)₂ dissociates at its bond to EtCp, changing the surface", "Core levels after a step on bare Ru(0001): RuL₂ dissociates at its bond to L, changing the ligand L"], "slab": "The slab was cut from the bulk crystal, with 4 atomic layers. The lowest 2 are held at the bulk's places. Here its cell has 65 Ru, 14 C and 18 H in all, on 1.01 nm², which makes 0.99 of the added species per nm².", "definition": "A binding energy is the energy that takes one electron out of that atom's core shell, with the other electrons relaxed and the nuclei held, as in the main line of an X-ray photoelectron spectrum (XPS). It counts from the Fermi level. For a shift from a gas, the clean face's work function is added. A shift is this line less the other, so that a positive one is a higher binding energy. Its initial-state part is the change in the depth of the shell's Kohn–Sham level without a hole, and its final-state part is the rest, which is negative where the hole is better screened. Satellites, multiplets and vibrations are left out.", "method": "Plane-wave PAW DFT in VASP 6.6.1, in r²SCAN, RPBE and PBEsol, all on that one structure, with a cutoff of 450 eV, real-space projectors, Gaussian smearing of 0.15 eV, a shifted 3×3 mesh, and the Coulomb kernel cut off across the vacuum. The PAW files are Ru, C and H. Each energy is the difference of two self-consistent total energies, with and without the hole (ΔSCF). The hole is spherical and has no spin, and the rest of the core is frozen. The runs have no spin. The electron goes to the Fermi level. Our own classical correction, for a charge and its mirror image with the calculated dipole, takes out the repulsion of the hole's periodic images. Charges are Bader's, from critic2, and count the hole's own. They're only a rough guide to a shift, since a hole makes its atom's basin swell, and the border between two atoms of one element moves easily. So a species' gain of Bader electrons overstates what the hole draws from the slab, most of all where its atom is bonded to the surface. A bond here is a distance within about 0.4 Å of the sum of two covalent radii.", "scale": "The calculation gives only differences, so each functional is made to match one measured line of each element, which no shift depends on: Ru 3d5/2 at 280 eV from the Fermi level in ruthenium (as given by the X-Ray Data Booklet); C 1s at 290.84 eV in CH4 gas (as given by Wang and Chong, 2025).", "known_errors": "Our lab check was on faces of metals, clean and with atoms or small molecules. r²SCAN missed 19 measured shifts of the substrate's own top atoms by 0.07 eV on average, or 20% of their mean size (RPBE by 0.06 eV and PBEsol by 0.06 eV), and by 0.1 at most, and had the right sign in 15 of the 15 of 0.2 eV or more. It missed 34 binding energies by 0.20 eV on average, or 0.05% (RPBE by 0.26 eV and PBEsol by 0.27 eV), and by 0.7 at most. In a change of those from one species or surface to another it missed by 0.29 eV, or 23% of the changes' mean size. That met our own marks. It had no case like this one, with such a species on this sort of substrate, so these values' errors may be larger. A transition metal's own line in a compound is less sure: r²SCAN missed 6 measured shifts of Ti, Cr, Fe and Co between gases by 0.45 eV on average, or 18% (HSE06 by 0.30 eV). On the molecules by which we chose the PAW files, r²SCAN's shifts differed on average from those of all-electron PySCF, whose whole core relaxes, by 0.34 eV for Ru (5%; 3 molecules; 0.07 eV in the final-state part alone) and 0.05 eV for C (1%; 10 molecules; 0.03 eV in the final-state part alone). In tests on Al, Cu or Ru, a line moved by 0.02 eV on average and 0.07 at most with the holes twice as far apart, at the same coverage (6 holes, in PBEsol); by 0.01 eV on average and 0.02 at most with a finer k-mesh (6 holes, in PBEsol); by 0.04 eV on average and 0.14 at most with a cutoff of 600 eV and exact projectors (6 holes, in r²SCAN). At the top of a tall species the holes' distance moved one by 0.11 eV. No thicker slab of a metal was tested. No shift of a surface species from a free molecule was checked against measurements, and such a one also has the error of the face's vacuum level. The lines are for this coverage, and include the field of the species in the other cells. In three PBEsol tests outside metals, a quarter of the coverage moved a line by 0.14 to 0.37 eV, or 14 to 27% of the species' change to the vacuum level. A line also depends on its structure: bonds 0.02 Å shorter moved one molecule's Hf 4f by 0.22 eV.", "not_calculated": "The lines of 1 further sort of atom in or beside the species.", "substrate": {"about": "Its own lines are of a hole in a supercell of 96 atoms of the bulk crystal, at the slab's calculated lattice. The scales' crystals have lattices of their own, so even a pure metal's line can differ a little from the one that sets its scale.", "binding_energy_eV": {"Ru 3d5/2": {"r²SCAN": 279.99, "RPBE": 280.0, "PBEsol": 279.99}}, "clean_face's_work_function_eV": {"r²SCAN": 5.05, "RPBE": 4.87, "PBEsol": 5.17}, "work_function_with_the_species_in_r²SCAN_eV": 3.59}, "lines": [{"line": "Ru 3d5/2", "atom": "Ru1", "which_is": "Ru in C7H9Ru, bonded to 5 C, and to 3 Ru of the surface", "atoms_like_it_with_itself": 1, "bond_lengths_ang": {"C": [2.26, 2.27, 2.28, 2.28, 2.31], "surface Ru": [2.41, 2.46, 2.47]}, "height_over_the_clean_face's_outermost_heavy_atom_ang": 1.8, "binding_energy_eV": {"r²SCAN": 279.77, "RPBE": 279.75, "PBEsol": 279.75}, "shifts": [{"from": "the substrate's own line", "eV": {"r²SCAN": -0.22, "RPBE": -0.24, "PBEsol": -0.24}, "initial-state_part_in_r²SCAN_eV": -0.23, "final-state_part_in_r²SCAN_eV": 0.01}, {"from": "free Ru(EtCp)2's Ru bonded to 10 C", "eV": {"r²SCAN": -0.66, "RPBE": -0.75, "PBEsol": -0.5}, "initial-state_part_in_r²SCAN_eV": 2.39, "final-state_part_in_r²SCAN_eV": -3.05}], "in_r²SCAN": {"bader_charge_without_and_with_the_hole_e": [0.18, -0.11], "species'_gain_of_bader_electrons_with_the_hole": 1.18, "correction_for_the_hole's_images_already_included_eV": 0.0}}, {"line": "C 1s", "atom": "C2", "which_is": "C in C7H9, bonded to H and 2 C, and to Ru of the surface", "atoms_like_it_with_itself": 4, "bond_lengths_ang": {"H": [1.08], "C": [1.43, 1.47], "surface Ru": [2.21]}, "height_over_the_clean_face's_outermost_heavy_atom_ang": 2.2, "binding_energy_eV": {"r²SCAN": 284.01, "RPBE": 284.03, "PBEsol": 284.12}, "shifts": [{"from": "free Ru(EtCp)2's C bonded to H, 2 C and Ru (the mean of 4 such atoms, at 289.77 eV in r²SCAN)", "eV": {"r²SCAN": -0.7, "RPBE": -0.8, "PBEsol": -0.6}, "initial-state_part_in_r²SCAN_eV": 1.59, "final-state_part_in_r²SCAN_eV": -2.29}], "in_r²SCAN": {"bader_charge_without_and_with_the_hole_e": [-0.15, -1.2], "species'_gain_of_bader_electrons_with_the_hole": 0.87, "range_of_the_like_atoms'_initial-state_shifts_from_this_one_eV": [-0.14, 0.33], "correction_for_the_hole's_images_already_included_eV": 0.0}}, {"line": "C 1s", "atom": "C3", "which_is": "C in C7H9, bonded to 3 C, and to Ru of the surface", "atoms_like_it_with_itself": 1, "bond_lengths_ang": {"C": [1.43, 1.45, 1.5], "surface Ru": [2.54]}, "height_over_the_clean_face's_outermost_heavy_atom_ang": 2.2, "binding_energy_eV": {"r²SCAN": 284.66, "RPBE": 284.64, "PBEsol": 284.78}, "shifts": [{"from": "free Ru(EtCp)2's C bonded to 3 C and Ru", "eV": {"r²SCAN": -0.25, "RPBE": -0.38, "PBEsol": -0.17}, "initial-state_part_in_r²SCAN_eV": 2.2, "final-state_part_in_r²SCAN_eV": -2.45}], "in_r²SCAN": {"bader_charge_without_and_with_the_hole_e": [-0.13, -1.17], "species'_gain_of_bader_electrons_with_the_hole": 0.86, "correction_for_the_hole's_images_already_included_eV": 0.0}}, {"line": "C 1s", "atom": "C4", "which_is": "C in C7H9Ru, bonded to H, 2 C and Ru", "atoms_like_it_with_itself": 4, "bond_lengths_ang": {"H": [1.08], "C": [1.42, 1.43], "Ru": [2.28]}, "height_over_the_clean_face's_outermost_heavy_atom_ang": 3.7, "binding_energy_eV": {"r²SCAN": 284.39, "RPBE": 284.37, "PBEsol": 284.45}, "shifts": [{"from": "free Ru(EtCp)2's C bonded to H, 2 C and Ru (the mean of 4 such atoms, at 289.77 eV in r²SCAN)", "eV": {"r²SCAN": -0.33, "RPBE": -0.46, "PBEsol": -0.27}, "initial-state_part_in_r²SCAN_eV": 1.76, "final-state_part_in_r²SCAN_eV": -2.09}], "in_r²SCAN": {"bader_charge_without_and_with_the_hole_e": [-0.13, -1.25], "species'_gain_of_bader_electrons_with_the_hole": 0.87, "range_of_the_like_atoms'_initial-state_shifts_from_this_one_eV": [-0.02, 0.1], "correction_for_the_hole's_images_already_included_eV": -0.02}}, {"line": "C 1s", "atom": "C5", "which_is": "C in C7H9Ru, bonded to 3 C and Ru", "atoms_like_it_with_itself": 1, "bond_lengths_ang": {"C": [1.43, 1.43, 1.5], "Ru": [2.31]}, "height_over_the_clean_face's_outermost_heavy_atom_ang": 3.8, "binding_energy_eV": {"r²SCAN": 284.57, "RPBE": 284.54, "PBEsol": 284.66}, "shifts": [{"from": "free Ru(EtCp)2's C bonded to 3 C and Ru", "eV": {"r²SCAN": -0.34, "RPBE": -0.48, "PBEsol": -0.29}, "initial-state_part_in_r²SCAN_eV": 1.77, "final-state_part_in_r²SCAN_eV": -2.11}], "in_r²SCAN": {"bader_charge_without_and_with_the_hole_e": [-0.08, -1.19], "species'_gain_of_bader_electrons_with_the_hole": 0.87, "correction_for_the_hole's_images_already_included_eV": -0.02}}, {"line": "C 1s", "atom": "C6", "which_is": "C in C7H9, bonded to 2 H and 2 C", "atoms_like_it_with_itself": 1, "bond_lengths_ang": {"H": [1.1, 1.14], "C": [1.5, 1.52]}, "height_over_the_clean_face's_outermost_heavy_atom_ang": 2.7, "binding_energy_eV": {"r²SCAN": 285.14, "RPBE": 285.09, "PBEsol": 285.1}, "shifts": [{"from": "free Ru(EtCp)2's C bonded to 2 H and 2 C", "eV": {"r²SCAN": -0.25, "RPBE": -0.4, "PBEsol": -0.2}, "initial-state_part_in_r²SCAN_eV": 2.3, "final-state_part_in_r²SCAN_eV": -2.55}], "in_r²SCAN": {"bader_charge_without_and_with_the_hole_e": [0.04, -1.07], "species'_gain_of_bader_electrons_with_the_hole": 0.68, "correction_for_the_hole's_images_already_included_eV": -0.01}}, {"line": "C 1s", "atom": "C7", "which_is": "C in C7H9, bonded to 3 H and C", "atoms_like_it_with_itself": 1, "bond_lengths_ang": {"H": [1.09, 1.09, 1.1], "C": [1.52]}, "height_over_the_clean_face's_outermost_heavy_atom_ang": 3.3, "binding_energy_eV": {"r²SCAN": 284.98, "RPBE": 284.95, "PBEsol": 284.87}, "shifts": [{"from": "free Ru(EtCp)2's C bonded to 3 H and C", "eV": {"r²SCAN": -0.25, "RPBE": -0.41, "PBEsol": -0.24}, "initial-state_part_in_r²SCAN_eV": 1.81, "final-state_part_in_r²SCAN_eV": -2.06}], "in_r²SCAN": {"bader_charge_without_and_with_the_hole_e": [0.05, -1.1], "species'_gain_of_bader_electrons_with_the_hole": 0.64, "correction_for_the_hole's_images_already_included_eV": -0.04}}, {"line": "C 1s", "atom": "C8", "which_is": "C in C7H9Ru, bonded to 3 H and C", "atoms_like_it_with_itself": 1, "bond_lengths_ang": {"H": [1.09, 1.09, 1.1], "C": [1.52]}, "height_over_the_clean_face's_outermost_heavy_atom_ang": 3.7, "binding_energy_eV": {"r²SCAN": 284.82, "RPBE": 284.82, "PBEsol": 284.72}, "shifts": [{"from": "free Ru(EtCp)2's C bonded to 3 H and C", "eV": {"r²SCAN": -0.41, "RPBE": -0.54, "PBEsol": -0.4}, "initial-state_part_in_r²SCAN_eV": 1.4, "final-state_part_in_r²SCAN_eV": -1.81}], "in_r²SCAN": {"bader_charge_without_and_with_the_hole_e": [0.0, -1.12], "species'_gain_of_bader_electrons_with_the_hole": 0.63, "correction_for_the_hole's_images_already_included_eV": -0.07}}, {"line": "Ru 3d5/2", "atom": "Ru9", "which_is": "surface Ru bonded to 9 Ru, and to 2 C of the species", "atoms_like_it_with_itself": 2, "bond_lengths_ang": {"Ru": "2.64 to 2.74", "species C": [2.26, 2.31]}, "height_over_the_clean_face's_outermost_heavy_atom_ang": 0.1, "binding_energy_eV": {"r²SCAN": 279.67, "RPBE": 279.7, "PBEsol": 279.71}, "shifts": [{"from": "the substrate's own line", "eV": {"r²SCAN": -0.32, "RPBE": -0.3, "PBEsol": -0.28}, "initial-state_part_in_r²SCAN_eV": -0.33, "final-state_part_in_r²SCAN_eV": 0.01}], "in_r²SCAN": {"bader_charge_without_and_with_the_hole_e": [0.06, -0.23], "correction_for_the_hole's_images_already_included_eV": 0.0}}, {"line": "Ru 3d5/2", "atom": "Ru10", "which_is": "surface Ru bonded to H and 9 Ru", "atoms_like_it_with_itself": 1, "bond_lengths_ang": {"H": [1.92], "Ru": "2.56 to 2.75"}, "height_over_the_clean_face's_outermost_heavy_atom_ang": 0.0, "binding_energy_eV": {"r²SCAN": 279.76, "RPBE": 279.76, "PBEsol": 279.78}, "shifts": [{"from": "the substrate's own line", "eV": {"r²SCAN": -0.24, "RPBE": -0.24, "PBEsol": -0.21}, "initial-state_part_in_r²SCAN_eV": -0.2, "final-state_part_in_r²SCAN_eV": -0.04}], "in_r²SCAN": {"bader_charge_without_and_with_the_hole_e": [0.01, -0.26], "correction_for_the_hole's_images_already_included_eV": 0.0}}, {"line": "Ru 3d5/2", "atom": "Ru11", "which_is": "surface Ru bonded to 9 Ru, and to Ru of the species", "atoms_like_it_with_itself": 3, "bond_lengths_ang": {"Ru": "2.58 to 2.94", "species Ru": [2.46]}, "height_over_the_clean_face's_outermost_heavy_atom_ang": 0.0, "binding_energy_eV": {"r²SCAN": 279.82, "RPBE": 279.82, "PBEsol": 279.83}, "shifts": [{"from": "the substrate's own line", "eV": {"r²SCAN": -0.17, "RPBE": -0.18, "PBEsol": -0.16}, "initial-state_part_in_r²SCAN_eV": -0.12, "final-state_part_in_r²SCAN_eV": -0.05}], "in_r²SCAN": {"bader_charge_without_and_with_the_hole_e": [-0.03, -0.33], "correction_for_the_hole's_images_already_included_eV": 0.0}}, {"line": "Ru 3d5/2", "atom": "Ru12", "which_is": "surface Ru bonded to 9 Ru, and to C of the species", "atoms_like_it_with_itself": 1, "bond_lengths_ang": {"Ru": "2.57 to 2.75", "species C": [2.16]}, "height_over_the_clean_face's_outermost_heavy_atom_ang": 0.0, "binding_energy_eV": {"r²SCAN": 279.71, "RPBE": 279.74, "PBEsol": 279.75}, "shifts": [{"from": "the substrate's own line", "eV": {"r²SCAN": -0.28, "RPBE": -0.26, "PBEsol": -0.25}, "initial-state_part_in_r²SCAN_eV": -0.27, "final-state_part_in_r²SCAN_eV": -0.01}], "in_r²SCAN": {"bader_charge_without_and_with_the_hole_e": [0.1, -0.21], "correction_for_the_hole's_images_already_included_eV": 0.0}}], "agreement_of_the_functionals": {"shifts_whose_sign_they_agree_on": 13, "shifts_whose_sign_they_disagree_on": 0, "their_mean_span": "0.13 eV, or 38% of the shifts' mean size"}, "clean_face's_top_atoms'_binding_energies_in_r²SCAN_eV": ["Ru bonded to 9 Ru, 0.0 Å deep: 279.65", "Ru bonded to 12 Ru, 2.0 Å deep: 280.16"], "structure": {"about": "In Å, with z along the outward normal. The atoms with lines are numbered, and the rest of the species and the slab's nearest atoms follow.", "cell_ang": [[10.788, 0.0, 0.0], [-5.394, 9.343, 0.0], [0.0, 0.0, 22.0]], "atoms": ["Ru1 0.00 0.00 0.00", "C2 2.96 5.93 0.38", "C3 1.60 5.46 0.38", "C4 0.75 0.97 1.92", "C5 -0.67 1.04 1.95", "C6 0.41 6.24 0.84", "C7 0.71 7.58 1.48", "C8 -3.00 2.03 1.92", "Ru9 3.98 3.95 -1.73", "Ru10 -0.10 6.30 -1.81", "Ru11 -1.52 -0.76 -1.77", "Ru12 1.26 3.92 -1.82", "C 1.61 4.02 0.31", "C 3.84 4.75 0.38", "C 3.01 3.59 0.34", "H 0.82 3.44 0.78", "H -0.42 6.41 0.08", "H -0.15 5.60 1.54", "H 1.29 7.46 2.39", "H -0.22 8.11 1.71", "H 1.28 8.22 0.79", "H 3.26 6.88 0.80", "H 4.84 4.77 0.78", "H 3.32 2.61 0.68", "C -1.51 2.28 2.04", "C -1.15 -0.31 1.95", "C -0.03 -1.19 1.93", "C 1.15 -0.40 1.91", "H 1.42 1.81 1.93", "H -1.29 2.77 2.99", "H -1.20 2.98 1.25", "H -3.38 1.40 2.73", "H -3.24 1.53 0.97", "H -3.55 2.97 1.93", "H -2.19 -0.60 1.97", "H -0.07 -2.27 1.92", "H 2.16 -0.77 1.87", "Ru 2.65 6.30 -1.78", "Ru 1.42 -0.80 -1.77", "Ru -0.09 1.71 -1.78", "Ru -1.42 7.06 -3.87", "Ru 1.28 2.38 -3.88", "Ru -0.07 4.72 -3.88", "Ru -2.77 0.05 -3.88", "Ru -4.10 -0.68 -1.83", "Ru -1.42 -2.28 -3.87", "Ru 1.28 7.07 -3.88", "Ru 2.63 4.72 -3.89", "Ru 3.99 2.39 -3.87", "Ru 5.33 4.72 -3.86", "Ru -0.07 0.05 -3.85", "Ru -2.78 6.28 -1.82", "Ru -1.42 8.63 -1.82", "Ru -1.44 3.91 -1.83", "Ru -2.78 1.62 -1.82", "Ru 5.36 6.28 -1.83", "Ru 2.65 1.58 -1.83", "Ru 6.70 3.95 -1.82", "Ru 5.34 1.58 -1.82"]}, "run_times": ["the ground state of a slab in VASP, in PBEsol and then RPBE and then r²SCAN (97 atoms): 1,739 s on 16 vCPUs (AMD EPYC).", "a core hole of a slab in VASP, in PBEsol and then RPBE and then r²SCAN, 12 runs (97 atoms): 1,325 to 2,318 s each on 16 vCPUs (AMD EPYC, Intel Xeon)."]}